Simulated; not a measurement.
{"formula": "MnPdAu", "space_group": "Cm", "property": "Mössbauer parameters", "of": {"nucleus": "197Au"}, "method": {"name": "r²SCAN", "program": "dft", "known_error": "Those of linear gold(I) were 11 to 38% too small, and those of square-planar gold(III) up to 1.9 mm/s off, most of all where the measured one is near zero. These runs use the DFT code's usual PAW data, as the ground state did."}, "notes": ["The hyperfine field rests on the calculated magnetic order, leaves out its orbital and dipolar parts, which can be as large, and isn't given as a value. It has hardly been tested at this nucleus, and may be several times off.", "Spin–orbit coupling is left out, which can move the gradients at and beside Au. In our tests it moved some heavy elements' by next to nothing, and Bi's in Bi₂Se₃ by over half.", "The gradients are those of the magnetic state, whose order, uneven filling of the orbitals or slight distortion can give a site a gradient or an asymmetry that the structure's symmetry forbids.", "The remaining notes are on the crystal's structure and ground state.", "r²SCAN can give a metal moments that are too large, or that the real one lacks, and can choose the wrong order.", "r²SCAN's large moments on Mn made several metals' volumes over 5% too large in our tests."], "caution": "The crystal's structure or ground state is in some doubt; see the notes after the results.", "structure": {"cell": {"a": 9.162, "b": 3.708, "c": 2.917, "beta": 107.52}, "sites": [["Mn", "2a", 0, 0, 0], ["Pd", "2a", 0.3473, 0, 0.3452], ["Au", "2a", 0.6684, 0, 0.6693]], "relaxed_in": "r²SCAN", "starting_structure": "a calculated one from the Alexandria database"}, "values": {"sites": {"Au": {"isomer_shift_mm_per_s": null, "quadrupole_splitting_mm_per_s": -0.82, "Vzz_1e21_V_per_m2": -7.07, "asymmetry": 0.78, "Vzz_axis": "along its bonds to Mn and Pd", "contact_hyperfine_field_T": null}}}, "ground_state": {"method": "r²SCAN", "program": "dft", "energy_above_hull_meV_per_atom": 28, "magnetic_order": "antiferromagnetic"}, "notes_on_the_results": {"notes": ["The parameters are for atoms at rest. Velocities are for the γ ray of 77.3 keV. The splitting has the sign of eQVzz, for the ground level's tabulated quadrupole moment Q of +547 mb (Stone, IAEA, INDC(NDS)-0833, 2021).", "At Au the isomer shift comes out as +2.38 mm/s.", "At Au the calculation gives a contact hyperfine field of size 16.1 T.", "By Löwdin's projections in the DFT code, Au's d orbitals hold 9.72 electrons, and dxy + dx²−y² − (dxz + dyz)/2 − dz² is +0.01, with z along the axis of Vzz. These counts move charge from anions to cations, so they compare only between sites with like neighbours, and to about 0.03 electron. A positive imbalance makes Vzz more positive, but uneven p orbitals, which aren't counted, often outweigh it.", "The isomer shift is against a source in Pt, from the density at the nucleus by a straight line that is fitted to the measured shifts of 12 sites. It misses those by nearly a fifth of their range, so the shift isn't given as a value.", "The remaining notes are on the crystal's structure and ground state.", "The crystal's relaxation began in space group I4mm with 3 atoms in the primitive cell, and didn't keep that symmetry.", "The pattern of the opposed spins is in doubt, since the order that was lowest in rougher runs seems to lack a change of structure by which the ground state gained.", "Against the structure on which the magnetic orders were first compared, the lowest one's relaxation strains the crystal by up to 13.5%."]}, "run_times": {"this_property": ["r²SCAN single point with electric field gradients (6 atoms, 4,200 k-points, spin-polarised): 1.8 min on 16 vCPUs (Intel Xeon).", "r²SCAN single point with electric field gradients on a coarser k-mesh as a check (6 atoms, 1,944 k-points, spin-polarised): 83 s on 16 vCPUs (Intel Xeon).", "r²SCAN single point (6 atoms, 972 k-points, spin-polarised): 70 s on 16 vCPUs (AMD EPYC).", "Together these used 70 vCPU-minutes."]}}